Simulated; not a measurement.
{"formula": "HgCdTe2", "space_group": "Pmn2_1", "property": "relaxed structure and formation energy", "method": {"name": "r²SCAN+rVV10", "program": "dft", "known_error": "On compounds with a large volume per atom in our tests, it missed measured formation enthalpies by 0.06 eV per atom and volumes by 1.7% on average. Its competing phases and elements may have used any of our builds. Put on one zero, their energies agreed within 0.13 meV per atom in nine of ten, but about one magnetic run in fifty ended in another state."}, "notes": ["A learned potential took the relaxation's first steps, and DFT finished it. No distortion of lower symmetry was looked for, except any that an order of spins or orbitals brings, so the crystal may be unstable against one.", "The values with spin–orbit coupling rest on a further run, with no atom moved. All the others leave it out.", "The hull is built from a list of measured and predicted phases of these elements, in the same method. Most of those were relaxed by a learned potential and then loosely by DFT, which in a few left the potential's cell as it was.", "A label such as Te1 counts that element's sites, in the structure's order.", "The formation energy is relative to solid Hg, hcp Cd and trigonal Te.", "Its two gaps alone don't show whether spin–orbit coupling has inverted the bands.", "With spin–orbit coupling a gap in r²SCAN+rVV10 is usually too narrow, unless the bands are inverted, so it needn't be nearer the real one than the gap without."], "caution": "Some of these results are doubtful; see the notes after them.", "structure": {"cell": {"a": 4.604, "b": 7.965, "c": 7.568}, "sites": [["Hg", "2a", 0, 0.0829, 0], ["Cd", "2a", 0, 0.4177, 0.4997], ["Te", "2a", 0, 0.0841, 0.3739], ["Te", "2a", 0, 0.4173, 0.8729]], "relaxed_in": "r²SCAN+rVV10", "before_relaxation": {"source": "a calculated one from the Alexandria database", "space_group": "Pmn2_1", "cell": {"a": 4.684, "b": 8.101, "c": 7.69}, "sites": [["Hg", "2a", 0, 0.0839, 0], ["Cd", "2a", 0, 0.4171, 0.5002], ["Te", "2a", 0, 0.084, 0.3748], ["Te", "2a", 0, 0.4185, 0.8736]]}}, "values": {"formation_energy_eV_per_atom": -0.33, "energy_above_hull_meV_per_atom": 9, "cohesive_energy_eV_per_atom": 2.1, "band_gap_eV": 0.31, "gap_is_direct": true, "least_direct_gap_eV": 0.31, "density_g_per_cm3": 6.8, "volume_Å3_per_atom": 34.69, "magnetic_order": "none", "formation_energy_with_spin_orbit_eV_per_atom": -0.334, "band_gap_with_spin_orbit_eV": 0.08, "least_direct_gap_with_spin_orbit_eV": 0.08, "dimensions_of_bonding": 3, "is_polar": true, "nearest_neighbours_Å": {"Cd–Te": 2.82, "Hg–Te": 2.82}, "neighbours": {"Hg": "4 Te (2 at 2.82 and 2 at 2.83 Å) [HgTe₄ tetrahedron]", "Cd": "4 Te at 2.82 Å [CdTe₄ tetrahedron]", "Te1": "1 Cd at 2.82 Å and 3 Hg (2 at 2.82 and 1 at 2.83 Å)", "Te2": "3 Cd at 2.82 Å and 1 Hg at 2.83 Å"}, "lowest_mixture_of_other_formulas": [{"formula": "CdTe", "space_group": "F-43m", "share_of_atoms": 0.5, "formation_energy_eV_per_atom": -0.517, "structure_is_from": "the Materials Project"}, {"formula": "HgTe", "space_group": "F-43m", "share_of_atoms": 0.5, "formation_energy_eV_per_atom": -0.161, "structure_is_from": "the Materials Project"}], "energy_above_that_mixture_meV_per_atom": 9}, "notes_on_the_results": {"notes": ["With a gap as narrow as this crystal's, r²SCAN+rVV10 can put the wrong valley lowest, as it does in Ge.", "Through its 4 Te, Hg shares corners with 6 Hg (Hg–Te–Hg 109 to 110°) and 6 Cd. Through its 4 Te, Cd shares corners with 6 Hg and 6 Cd (Cd–Te–Cd 109 to 110°).", "Another structure of this formula, one from the Materials Project in space group R3m, lies 5 meV per atom below the crystal, which counts as a tie, and has nearly the same volume.", "No moments survive from a start with parallel spins.", "The band gap is direct, at Γ.", "In r²SCAN+rVV10, a gap as narrow as this crystal's is often half the real one, or less."]}, "run_times": {"relaxation_and_ground_state": ["The learned potential PET-MAD, first guess at the structure, which DFT may not use (8 atoms): 10 s on 4 vCPUs (AMD EPYC).", "r²SCAN+rVV10 single point, 6 runs (8 atoms): from 11 s (48 k-points) to 30 s (192 k-points) on 4 vCPUs (Intel Xeon), summing to 1.9 min.", "r²SCAN+rVV10 relaxation (8 atoms, 72 k-points, 5 steps): 13 s on 16 vCPUs (AMD EPYC).", "r²SCAN+rVV10 single point with band energies (8 atoms, 90 k-points, bands at 111 k-points): 15 s on 16 vCPUs (AMD EPYC).", "r²SCAN+rVV10 single point with band energies, 2 runs (8 atoms, 90 k-points, bands at 4 k-points): 13 to 18 s each on 4 vCPUs (Intel Xeon).", "r²SCAN+rVV10+SOC single point with band energies, 2 runs (8 atoms, 48 k-points): 14 s (bands at 11 k-points) and 18 s (with a search for the band edges over many further k-points) on 16 vCPUs (AMD EPYC).", "Together these used 26 vCPU-minutes."]}}